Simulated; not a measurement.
{"formula": "LuCuO2", "space_group": "R-3m", "property": "band gap", "method": {"name": "HSE06, without phonons or spin–orbit coupling, but for the values that name the coupling", "program": "dft", "known_error": "In our tests on 80 compounds of Cu or Ag, HSE06 missed the measured gap by 0.35 eV on average, and was usually too narrow."}, "notes": ["HSE06's band edges were sought on its k-mesh, at points where the ground state's bands lie at or near their edges, and where its own levels pointed to a narrower gap. So a place that symmetry doesn't fix is usually taken from those bands, and is only rough.", "Coordinates of k are in the reciprocal axes of the conventional cell.", "The remaining notes are on the crystal's structure and ground state.", "r²SCAN binds monovalent Cu in oxides too weakly against divalent Cu and the metal, by about 0.1 eV for each Cu atom in our test against measurement. So it makes Cu₂O unstable against CuO and Cu, though the real one is stable."], "structure": {"cell": {"a": 3.427, "c": 17.074}, "sites": [["Lu", "3a", 0, 0, 0], ["Cu", "3b", 0, 0, 0.5], ["O", "6c", 0, 0, 0.3937]], "relaxed_in": "r²SCAN", "starting_structure": "a calculated one, made by putting other elements into a structure from the Materials Project or the Crystallography Open Database and relaxing it with the learned potential PET-OMat"}, "values": {"band_gap_eV": 3.91, "gap_type": "indirect", "valence_top_at": "near k = (0.33, 0.34, 0.5)", "conduction_bottom_at": "Γ", "least_direct_gap_eV": 4.08, "least_direct_gap_at": "zone-boundary point k = (0.5, 0, 0.5)", "band_gap_with_spin_orbit_eV": 3.89}, "ground_state": {"method": "r²SCAN", "program": "dft", "energy_above_hull_meV_per_atom": 31, "band_gap_eV": 2.75, "magnetic_order": "none"}, "notes_on_the_results": {"notes": ["The gap with spin–orbit coupling is HSE06's, less the 0.02 eV that the coupling takes from the gap in r²SCAN on this structure."]}, "run_times": {"this_property": ["HSE06 single point with band energies, 2 runs (4 atoms, 196 k-points): 9 s (bands at 1 k-point) and 13 s (bands at 3 k-points) on 16 vCPUs (AMD EPYC).", "r²SCAN+SOC single point with band energies (4 atoms, 196 k-points, with a search for the band edges over many further k-points): 16 s on 4 vCPUs (AMD EPYC).", "Together these used 6.9 vCPU-minutes.", "Of these, the runs added for a study of the band edges with spin–orbit coupling (methods run: r²SCAN+SOC) used 64 vCPU-seconds.", "A calculation may also rest on runs that weren't added for it."]}}